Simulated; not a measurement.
{"subject": "Segregation of O to the coincidence interface of Ir(111) with O-terminated α-quartz SiO2(0001)", "series": ["Guests at the coincidence interface of Ir(111) with O-terminated α-quartz SiO2(0001), in which the guest changes", "O at the interfaces of Ir (fcc), in which the other material or the faces that meet changes"], "method": "Plane-wave PAW r²SCAN, at a cutoff of 570 eV, with no spin–orbit coupling, zero-point energy or entropy. The periodic cell has 146 sites and one guest for every 0.83 nm² of the interface, 9.8 Å from its images. Its size is fixed, and its second interface, whose atoms are held, is 12.7 Å away across the Ir. The learned potential PET-MAD proposed forms at the interface from 100 starts. r²SCAN relaxed 7 of those forms, mostly the likeliest to be lowest. The perfect crystal, in a cell of 108 sites, was searched likewise. The starts had the guest both on sites and in holes, and an atom that it replaces goes to the perfect crystal. A guest beside a vacancy wasn't tried, and a large one may lie lower there. Nor was it tried on the sites of the SiO2 or inside that, where it may lie lower. Relaxations ran to 0.015 eV/Å, looser than the program's default, on 6 k-points with a Gaussian smearing of 0.25 eV. Each energy is a single point on 31 k-points, at a smearing of 0.15 eV, with a search for lower electronic states, extrapolated to no smearing. In those the program solves a few k-points and interpolates to the rest, which isn't its default, and the search's trials take a coarser mesh. The other cells' meshes are about as dense. The other methods are such single points on r²SCAN's lowest structures, scaled to their own volume of Ir: PBEsol (510 eV, lengths × 0.9959) and RPBE (510 eV, lengths × 1.011). Neighbours are an element's atoms up to 1.25 times as far as its nearest. A segregation energy is a form's energy less that of the guest's lowest form in the perfect crystal, so a negative one means that the interface binds it. Whether the guest would dissolve or precipitate isn't tested.", "known_errors": "In our tests on 6 cases at interfaces, twice the area moved the lowest segregation energy by 0.04 eV on average (8% of the mean size, and at most 0.11 eV), and the change in the work of separation by 0.07 eV on average (8% of the mean size, and at most 0.18 eV). Harder searches on other potentials found a form over 0.05 eV lower, in the bulk or at the interface, in none of 20 random cases, and on the faces in 4 of 20. None of those tests had a compound wire or SiO2. ", "lab_check": "Too few measurements could be compared to pass or fail our segregation energies at interfaces. Against the only one, a loosely measured enthalpy at Al's interface with Al₂O₃, r²SCAN bound the guest too weakly, by 57% of the measured size.", "clean_interface": {"method": "r²SCAN", "surface_cells_of_wire_and_partner": [13, 4], "angle_between_their_shortest_lattice_vectors_deg": 13.9, "wire_strain_percent": 0, "partner_principal_strains_percent": [-0.4, -0.4], "wire_thickness_A": 12.7, "partner_thickness_A": 11.1, "wire_atoms_in_a_full_layer": 13, "wire_atoms_added_at_the_interface": 0, "wires_outer_layers": [{"atoms": 13, "spacing_from_the_partners_first_layer_A": 1.86}], "pairs_across_the_interface": {"Ir-O": {"shortest_A": 1.94, "within_2.48_A": {"pairs_per_nm2": 14.4, "mean_A": 2.1}}, "Ir-Si": {"shortest_A": 3.01, "within_3.02_A": {"pairs_per_nm2": 1.2, "mean_A": 3.01}}}, "work_of_parting_one_layer_within_the_wire_J_m2": 5.17, "bonds_that_the_partners_bare_face_formed_A": {"O-O": [1.6, 1.61, 1.61, 1.61]}, "partner": "Every layer of it has distorted, by 0.25 to 0.74 Å.", "found_by": "learned potentials' searches over translations and the number of the wire's atoms, with the lowest forms relaxed in r²SCAN. The orientation and termination were chosen, and the interface was kept sharp."}, "in_the_perfect_crystal": [{"form": "in place of Ir", "r²SCAN": {"site_without_the_guest": {"neighbours": "12 Ir at a mean 2.72 Å", "Voronoi_volume_A3": 14.2}, "guest_off_that_site_A": 1.2, "guest_to_neighbours_A": {"Ir": [1.98, 1.98, 1.98]}, "guest_Voronoi_volume_A3": 13.6, "largest_move_of_the_host_A": 0.14, "guest_Bader_charge_e": -0.85}}, {"form": "interstitial", "r²SCAN": {"nearest_site_of_the_clean_cell_A": 1.66, "guest_to_neighbours_A": {"Ir": [1.94, 1.94, 1.94, 1.94]}, "guest_Voronoi_volume_A3": 10.7, "largest_move_of_the_host_A": 0.28, "guest_Bader_charge_e": -0.95, "above_the_lowest_eV": 0.3}}], "at_the_interface": [{"form": "interstitial, 0.1 Å from the plane, towards the SiO2", "such_places_per_nm2": 1.2, "r²SCAN": {"nearest_site_of_the_clean_cell_A": 1.82, "guest_to_neighbours_A": {"Ir": [1.95, 2.02, 2.02], "O": [2.54, 2.58, 2.75, 2.82, 2.9]}, "guest_Voronoi_volume_A3": 11.9, "largest_move_of_the_host_A": 0.6, "guest_Bader_charge_e": -0.86, "segregation_energy_eV": -2.93}}, {"form": "off its site, 0.2 Å from the plane, with one Ir site left empty 1.6 Å away", "such_places_per_nm2": 1.2, "r²SCAN": {"site_without_the_guest": {"neighbours": "1 O at a mean 2.06 Å and 9 Ir at a mean 2.70 Å", "Voronoi_volume_A3": 13.9}, "guest_off_that_site_A": 1.6, "guest_to_neighbours_A": {"Ir": [1.85, 1.98], "O": [2.45, 2.71, 2.76, 2.82]}, "guest_Voronoi_volume_A3": 14.0, "largest_move_of_the_host_A": 0.74, "guest_Bader_charge_e": -0.79, "segregation_energy_eV": -2.79}}, {"form": "interstitial, 0.2 Å from the plane, towards the SiO2", "such_places_per_nm2": 1.2, "r²SCAN": {"nearest_site_of_the_clean_cell_A": 1.88, "guest_to_neighbours_A": {"Ir": [1.94, 2.01, 2.07], "O": [2.56, 2.57, 2.74, 2.74, 2.84, 3.13], "Si": [2.65]}, "guest_Voronoi_volume_A3": 11.7, "largest_move_of_the_host_A": 0.54, "guest_Bader_charge_e": -0.84, "segregation_energy_eV": -2.73}}, {"form": "interstitial, on the plane", "such_places_per_nm2": 1.2, "r²SCAN": {"nearest_site_of_the_clean_cell_A": 1.79, "guest_to_neighbours_A": {"Ir": [1.95, 1.97, 2.01], "O": [2.49, 2.66, 2.91, 3.04]}, "guest_Voronoi_volume_A3": 12.6, "largest_move_of_the_host_A": 0.67, "guest_Bader_charge_e": -0.85, "segregation_energy_eV": -2.55}}, {"form": "interstitial, on the plane", "such_places_per_nm2": 1.2, "r²SCAN": {"nearest_site_of_the_clean_cell_A": 1.83, "guest_to_neighbours_A": {"Ir": [1.94, 1.98, 1.99], "O": [2.45, 2.46, 2.71]}, "guest_Voronoi_volume_A3": 12.1, "largest_move_of_the_host_A": 0.64, "guest_Bader_charge_e": -0.84, "segregation_energy_eV": -2.31}}, {"form": "in place of Ir, 0.2 Å from the plane (the roomiest site)", "such_places_per_nm2": 1.2, "r²SCAN": {"site_without_the_guest": {"neighbours": "9 Ir at a mean 2.69 Å, 5 O at a mean 3.34 Å and 2 Si at a mean 3.95 Å", "Voronoi_volume_A3": 16.3}, "guest_off_that_site_A": 1.39, "guest_to_neighbours_A": {"Ir": [1.91, 1.96], "O": [2.43, 2.97]}, "guest_Voronoi_volume_A3": 16.2, "largest_move_of_the_host_A": 0.16, "guest_Bader_charge_e": -0.76, "segregation_energy_eV": -2.27}}], "lowest_form": {"segregation_energy_eV": {"r²SCAN": -2.93, "PBEsol": -3.05}, "agreement": "The methods agree on the sign. In r²SCAN and PBEsol the interface binds the guest. They span 0.12 eV, or 4% of the largest."}, "cohesion": {"method": "The cell is parted between its two materials by 13 Å of vacuum, with a dipole correction, and relaxed. The change in the work of separation is the guest's energy on the faces less that in its lowest form at the interface (Rice and Wang's measure), so a positive one strengthens it and a negative one embrittles it. This is ideal brittle parting, with no plasticity, and it matters only as far as the guest gathers there. r²SCAN relaxed 5 of the potential's forms on the faces. The two materials stay joined at the cell's second interface.", "lab_check": "This sort missed its lab check, of the sign of a guest's effect on adhesion. With the guest in the lowest form that counted on either face, r²SCAN (in some cases r²SCAN+rVV10) had the right sign in 12 of 13 cases where it lowers a measured adhesion, and in 6 of 11 where it raises one (3 of 11 before we found values on oxides' faces unsound, and stopped counting them). With the guest kept on the wire's face those were 9 of 13 and 9 of 11. Most of the measurements are loose, and a bare face can be far more reactive than a real one.", "doubts": ["The bare oxygen-rich face is far more reactive than a real one, and the lowest way of pairing its oxygens wasn't searched for.", "Some of these results are doubtful; see the notes after them."], "with_the_guest_on_the_face_of_the_wire": {"form": "added, 1.3 Å beyond the outermost plane of the face of Ir", "r²SCAN": {"guest_to_neighbours_A": {"Ir": [2.04, 2.04, 2.04]}, "largest_move_of_the_host_A": 0.08, "guest_Bader_charge_e": -0.82, "change_in_work_function_eV": 0.07, "segregation_energy_eV": -3.73}, "change_in_work_of_separation_eV_per_guest": {"r²SCAN": -0.8, "PBEsol": -1.01}, "at_this_coverage": {"r²SCAN": {"J_m2": -0.15, "percent_of_the_clean_work": -4.4}}, "agreement": "The methods agree on the sign. In r²SCAN and PBEsol it lowers the work of this parting, which may not be the easiest. They span 0.21 eV, or 21% of the largest."}, "with_the_guest_on_the_face_of_the_other_material": "No value is given. That parting may be the easier one.", "notes_on_the_results": {"doubts": ["So its faces are metastable, and the value of a guest that disturbs them is unsure by up to about 3.6 eV."]}}, "structure": {"about": "The lowest form at the interface, relaxed in r²SCAN, in Å, from the guest outwards. The interface is normal to z.", "cell": [[9.515, 2.354, 0.0], [-6.797, 7.063, 0.0], [0.9, 0.048, 23.887]], "atoms": "O 0.00 0.00 0.00; Ir 1.40 0.74 -1.14; Ir -1.51 0.80 -1.09; Ir -0.04 -1.99 -0.34; O -1.73 -1.67 0.82; O 1.64 -1.80 0.84; Si -2.04 -0.30 1.74; O -0.84 0.35 2.59; O -2.62 0.79 0.67; O 1.71 0.84 2.19; O -0.06 3.10 0.92; Ir 2.56 -1.66 -1.10; Ir -0.03 3.07 -1.05; Ir -2.63 -1.70 -1.10; Si 0.59 0.62 3.32; Ir -0.04 1.46 -3.25; Ir 1.31 -0.88 -3.31; Ir -1.37 -0.89 -3.29; Si 3.05 1.64 1.76; Si 1.98 -3.17 1.71; O 4.02 0.68 0.88; O 2.75 3.00 0.92; Ir 2.70 3.03 -1.06; Ir 4.04 0.67 -1.07; O -3.16 -0.84 2.73; Ir -4.08 0.65 -1.14; Ir -2.84 3.09 -1.13; O 0.86 -0.72 4.20; Ir -1.37 -4.03 -1.16; Ir 2.70 1.46 -3.27; Ir -2.76 1.47 -3.31; Ir -0.03 -3.24 -3.28; O 0.79 -3.73 2.62; O 0.62 1.88 4.34; O 3.24 -2.78 2.58; O -1.74 -4.14 2.19; Ir 1.32 3.79 -3.24; O -0.89 -2.69 4.31; Ir -1.41 3.82 -3.21; O -4.37 2.79 0.58; Ir 4.03 -0.90 -3.20; O -1.04 4.02 3.17; Si -0.64 -3.98 3.35; Ir -4.11 -0.93 -3.22; O 3.82 2.02 3.13; Ir 2.66 -3.23 -3.31; Ir -2.76 -3.26 -3.27; Si -0.05 -1.61 5.20; O -2.81 2.26 4.10; Ir -0.03 -0.11 -5.48; Ir 5.41 -1.66 -1.06; O 5.46 -1.66 0.89; Si -4.33 -0.87 3.80; Ir -1.39 2.25 -5.46; Ir 1.34 2.26 -5.49; Ir 2.69 -0.09 -5.49; Ir -2.75 -0.10 -5.48; Ir 1.32 -2.46 -5.48; Si 1.41 2.98 5.23; Ir -1.40 -2.45 -5.50; O -1.10 -0.73 6.05; O 2.05 4.13 4.28; Ir -5.48 2.99 -1.15; O -3.96 0.10 5.03; Ir -5.47 1.43 -3.26; Si 4.26 -3.26 3.72; Si -3.46 1.57 5.42; O 5.01 -0.03 4.34; O 0.95 -2.31 6.25; O 3.98 -2.36 5.02; O 2.66 2.34 6.04; O 3.27 -0.19 6.31; O -2.36 1.49 6.59; Si 6.44 -2.61 1.77; Si 4.49 -0.93 5.57; O 0.33 3.61 6.26; Ir 4.04 -2.46 -5.47; Ir -4.12 2.26 -5.51; Si -1.48 0.30 7.24; Ir 5.41 -0.11 -5.47; Ir -5.45 -0.10 -5.51; Ir 1.33 0.68 -7.72; Ir -1.39 0.69 -7.71; Si 3.28 1.25 7.06; Ir -0.04 -1.68 -7.73; O -0.15 0.96 7.86; O -4.71 2.44 5.93; Si 1.72 -3.49 7.01; Ir -0.03 3.03 -7.68; Ir 2.69 -1.68 -7.70; Ir -2.76 -1.69 -7.71; Ir 4.04 0.67 -7.70; Ir -2.75 3.03 -7.72; Ir -4.10 0.66 -7.69; O -2.31 -0.40 8.42; O 5.72 -1.22 6.57; Ir -1.40 -4.03 -7.70; O 2.40 1.27 8.39; O 3.04 -2.93 7.75; O -4.70 -0.89 7.52; Ir -6.83 2.26 -5.48; Ir 6.76 -2.46 -5.48; Si 0.95 1.04 9.03; O 0.78 -4.12 8.14; O -1.25 3.93 8.39; Ir 5.40 -1.68 -7.72; Si -3.79 -0.90 8.88; Si -0.53 -3.83 9.02; Ir -5.47 3.03 -7.73; O 1.00 -0.31 9.90; Ir -0.04 1.45 -9.88; Ir 1.33 -0.90 -9.89; Ir -1.41 -0.90 -9.92; Si 6.51 -2.40 7.32; O -0.53 -2.42 9.80; Ir -6.83 0.68 -7.71; O 0.71 2.30 10.07; Si 4.04 -3.25 8.97; Ir 2.69 1.48 -9.97; Ir -2.76 1.48 -9.96; O -3.04 2.41 9.73; Ir -0.03 -3.24 -9.97; Ir 1.33 3.82 -9.87; Ir 4.07 -0.88 -9.91; Ir -1.40 3.83 -9.96; Ir 2.69 -3.25 -9.90; Ir -4.12 -0.88 -9.94; Ir -2.76 -3.23 -9.98; O -4.60 0.11 9.85; O 3.76 -2.07 10.13; O 7.71 -1.68 8.09; O 5.93 0.05 9.70; Ir -5.46 1.48 -9.98; Ir 0.87 -0.13 11.84; Ir -1.84 -0.06 11.83; Ir -0.46 2.26 11.77; Ir -0.52 -2.39 11.77; Ir 2.18 2.23 11.83; Ir 2.28 -2.45 11.80; Ir -3.17 2.29 11.73; Ir 3.58 -0.05 11.85; Ir -4.59 -0.03 11.78; O -7.30 2.08 10.19; Ir 4.95 -2.41 11.81; Ir 6.27 -0.03 11.69; Ir -5.98 2.27 11.81; Ir 7.67 -2.42 11.82"}, "notes_on_the_results": {"doubts": ["In RPBE, at the interface, there's no value. Another form or spin state lies over 0.05 eV below r²SCAN's lowest there, in that method."]}, "run_times": ["relaxations with the learned potential PET-MAD, which propose the guest's sites, 3 runs (108 to 146 atoms): 132 to 1,127 s each on 16 vCPUs (AMD EPYC, Intel Xeon).", "r²SCAN relaxation, 3 runs (108 to 109 atoms): 135 to 281 s each on 8 vCPUs (AMD EPYC).", "r²SCAN single point, with a search for lower electronic states, in the DFT code (108 atoms): 302 s on 16 vCPUs (AMD EPYC).", "r²SCAN single point, with a search for lower electronic states, in the DFT code, 9 runs (108 to 147 atoms): 45 to 109 s each on one H200.", "r²SCAN single point, with a search for lower electronic states, in the DFT code, 3 runs (109 to 147 atoms): 46 to 52 s each on one H100.", "PBEsol stresses of the perfect crystal, for its lattice, in the DFT code (1 atoms): 5 s on 16 vCPUs (AMD EPYC).", "PBEsol single point, with a search for lower electronic states, in the DFT code, 7 runs (108 to 147 atoms): 22 to 52 s each on one H200.", "RPBE stresses of the perfect crystal, for its lattice, in the DFT code (1 atoms): 5 s on 16 vCPUs (AMD EPYC).", "RPBE single point, with a search for lower electronic states, in the DFT code, 4 runs (108 to 147 atoms): 23 to 49 s each on one H200.", "RPBE single point, with a search for lower electronic states, in the DFT code, 3 runs (108 to 146 atoms): 26 to 38 s each on one H100.", "r²SCAN relaxation, 4 runs (146 to 147 atoms): 18 to 33 s each on one H100.", "r²SCAN relaxation, 20 runs (146 to 147 atoms): 17 to 65 s each on one H200."]}